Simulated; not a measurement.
{"formula": "ZrCl2", "space_group": "R3m", "property": "relaxed structure and ground state", "method": {"name": "PBEsol", "program": "VASP 6.6.1", "in_general": "The crystal is relaxed with density functional theory in VASP, a plane-wave PAW code, using PBEsol, a GGA functional, with spin. DFT starts from a learned potential's guess (PET-MAD or PET-OMat) where that lies near the starting structure, and from the starting structure too where the guess goes far. A few collinear magnetic orders are tried wherever a moment survives, and the relaxation keeps the starting symmetry unless such an order lowers it. All this is at 0 K, for perfectly ordered crystals, without zero-point energy, spin–orbit coupling, a Hubbard U or long-range dispersion forces. VASP gives the energies, forces and stresses, and our own optimiser moves the atoms and the cell, with the stress corrected for the finite cutoff."}, "structure": {"cell": {"a": 3.362, "c": 20.642}, "sites": [["Zr", "3a", 0, 0, 0], ["Cl", "3a", 0, 0, 0.2513], ["Cl", "3a", 0, 0, 0.4154]], "relaxed_in": "PBEsol", "starting_structure": "a measured one from the Crystallography Open Database", "before_relaxation": {"space_group": "R3m", "cell": {"a": 3.382, "c": 19.38}, "sites": [["Zr", "3a", 0, 0, 0], ["Cl", "3a", 0, 0, 0.246], ["Cl", "3a", 0, 0, 0.421]]}}, "values": {"volume_Å3_per_atom": 22.45, "density_g_per_cm3": 4.0, "formation_energy_eV_per_atom": -1.81, "band_gap_eV": 0.84, "least_direct_gap_eV": 1.55, "magnetic_order": "none"}, "measured": ["Measured at an unlisted temperature: a = 3.382 Å and c = 19.380 Å (Vestnik Moskovskogo Universiteta, Khimiya 14, 67, 1973; COD 1530902). The relaxed volume is 5.3% larger. In the measured cell, the relaxed fractional coordinates put every atom within 0.11 Å of its measured place."], "notes_on_the_results": {"notes": ["Relaxed ZrCl₂: space group R3m, 3 atoms in the primitive cell, 22.45 Å³ per atom, 4.00 g/cm³", "Neighbours: Zr has 6 Cl at 2.58 Å and 6 Zr at 3.36 Å [ZrCl₆ trigonal prism]. Cl1 has 3 Zr at 2.58 Å. Cl2 has 3 Zr at 2.58 Å.", "The strongest bonds, judged by their lengths, form layers, and the shortest contact between those is Cl–Cl at 4.00 Å.", "Formation energy: −1.810 eV per atom, from hcp Zr (space group P6_3/mmc) and Cl₂ molecules.", "Magnetism: no moments. No lower state came from starting with parallel or opposed spins.", "Band gap (PBEsol): 0.84 eV, indirect, from a point near k = (0.33, 0.33, 0) to a point near k = (0.12, 0.13, 0). The least direct gap is 1.55 eV, at a point near k = (0.11, 0.11, 0). Here k is in the reciprocal axes of the conventional cell."]}, "run_times": {"this_calculation": ["VASP, PBEsol single point, 4 runs (light settings): from 6 s (3 atoms, 100 k-points) to 19 s (6 atoms, 50 k-points, spin-polarised) on 16 vCPUs, summing to 41 s.", "The learned potential PET-OMat, finite-difference Hessian to precondition DFT's relaxation, 2 runs (3 atoms): 11 to 12 s each on 4 vCPUs (AMD EPYC).", "VASP, PBEsol relaxation, 2 runs (3 atoms): 26 s (432 k-points, 3 steps) and 46 s (196 k-points, 6 steps) on 16 vCPUs (Intel Xeon).", "VASP, PBEsol single point with band energies (3 atoms, 432 k-points, bands at 262 k-points): 16 s on 16 vCPUs (AMD EPYC).", "Together these used 36 vCPU-minutes."]}}